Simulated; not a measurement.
{"formula": "KLiRuBr6", "space_group": "P312", "property": "orbital make-up of the electronic states", "method": {"name": "r²SCAN+rVV10, with Löwdin's projections of the states", "program": "our DFT code", "known_error": "In our tests on 61 crystals, our DFT code and VASP agreed within 0.05 eV on a centre and 1 point on a share nine times in ten, but another choice of orbitals often changes a share by 10 to 60% of itself, and typically moves a centre by 0.1 eV, or by 0.3 for an early metal's d and 0.7 for a metal's p."}, "notes": ["Our DFT code projects the states on free atoms' orbitals, made orthogonal by Löwdin's method, and our own script averages over energy, so counts and shares are approximate.", "A shell's centre is the mean energy of the middle 80% of its filled states, over all its element's atoms, and its marks are the means around their 10% and 90% points. Its count includes its share of the bonds, so a formally empty shell has one too.", "Energies are from the valence-band top, and states are counted down to −12 eV, or −17 for K 3p and Br 4p. A shell may have gaps between its marks, so its centre is a mean and needn't be a level. Weight in a distant band can pull a mark far out, and the centre too.", "The shares of the highest filled and the lowest empty state are means over any states that are degenerate with them. Those within 0.3 eV can differ, since a flatter band nearby can outweigh that state.", "The rest of the states lies in shells that aren't named, such as most elements' outer s, or in no orbital, as between the atoms. Most metals' empty p shells aren't projected on, so their neighbours' counts and shares take in part of that weight.", "These states are calculated without spin–orbit coupling, which would split Br 4p.", "The remaining notes are on the crystal's structure and ground state.", "Without a U, the gap in r²SCAN+rVV10 of a compound with moments on an open d shell can be several times too narrow.", "r²SCAN+rVV10 can choose the wrong magnetic order, or give one to a crystal that really has none."], "caution": "The crystal's structure or ground state is in some doubt; see the notes after the results.", "values": {"filled_shells": {"K 3p": {"electrons_per_atom": 6.0, "centre_eV": -12.81, "lower_mark_eV": -12.8, "upper_mark_eV": -12.8}, "Ru 4d": {"electrons_per_atom": 6.5, "centre_eV": -3.19, "lower_mark_eV": -4.5, "upper_mark_eV": -0.5}, "Br 4p": {"electrons_per_atom": 5.4, "centre_eV": -2.27, "lower_mark_eV": -4.3, "upper_mark_eV": -1.0}}, "shares_within_0.3_eV_of_the_valence_band_top_percent": {"Ru 4d": 59, "Br 4p": 40, "the rest": 2}, "shares_within_0.3_eV_of_the_conduction_band_bottom_percent": {"Ru 4d": 68, "Br 4p": 30, "the rest": 2}, "shares_of_the_highest_filled_state_percent": {"Ru 4d": 57, "Br 4p": 42, "the rest": 1}, "shares_of_the_lowest_empty_state_percent": {"Ru 4d": 69, "Br 4p": 28, "the rest": 3}}, "structure": {"cell": {"a": 6.706, "c": 7.002}, "sites": [["K", "1a", 0, 0, 0], ["Li", "1d", "1/3", "2/3", 0.5], ["Ru", "1f", "2/3", "1/3", 0.5], ["Br", "6l", 0.3775, 0.0196, 0.707]], "relaxed_in": "r²SCAN+rVV10", "starting_structure": "a calculated one from the Alexandria database"}, "ground_state": {"method": "r²SCAN+rVV10", "program": "our DFT code", "energy_above_hull_meV_per_atom": 51, "magnetic_order": "antiferromagnetic"}, "notes_on_the_results": {"notes": ["The highest energy at which K 3p holds most of the states is −12.75 eV, and the next band begins 8.00 eV above that.", "The remaining notes are on the crystal's structure and ground state.", "In its magnetic order, a distortion strains the crystal by up to 1.3% and shifts atoms by up to 0.08 Å, which is averaged out in the structure that is given.", "The ground state leaves out spin–orbit coupling, which is strong on Ru, and can change or remove the moments, and with them the order and any gap."]}, "run_times": {"this_property": ["Our DFT code, r²SCAN+rVV10 single point with density of states (18 atoms, 60 k-points, 320-point k-mesh for the density of states, spin-polarised): 2.8 min on 16 vCPUs (Intel Xeon)."]}}